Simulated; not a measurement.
{"series": "Ions by the loss of Me from InH₃₋ₙMeₙ, in the gas", "what_changes": "the number of H ligands that Me replaces, n", "about": "These values are gathered from the members' own records, and the series may have further members that aren't given here. A pair of members is compared in the methods that have both. The methods disagree on it if two put it in opposite orders, each by more than any stated margin, and it's otherwise too close to tell if one is within that margin. Signs are counted likewise. A percentage is null where the mean size is within the margin. Agreement between methods doesn't show that they're right.", "quantities": [{"quantity": "the threshold at 0 K of dissociative attachment, with the electron on what is lost, in eV", "methods_and_checks": ["A threshold is the least energy that an electron has to bring for the parts at rest, with no barrier or resonance calculated, and a negative one means that the step gives out energy. Single points in PySCF, in a triple-zeta basis with diffuse functions (quadruple zeta for CCSD(T)), on ωB97X-D3(BJ) structures, with a shared spin–orbit shift and, unless the value is vertical, zero-point energy. A member may never have been made. Each ion has the lowest form that any start reached. Other isomers weren't searched for, and may lie lower. Thresholds of attachment aren't checked against measurements."], "members": [{"member": "e⁻ + InH2Me → InH2 + CH3⁻", "ωB97M-V": 2.7, "PBE0-D3(BJ)": 2.7, "r²SCAN-D4": 2.59, "B2GP-PLYP-D3(BJ)": 2.73, "CCSD(T)": 2.68}, {"member": "e⁻ + InHMe2 → InHMe + CH3⁻", "ωB97M-V": 2.7, "PBE0-D3(BJ)": 2.7, "r²SCAN-D4": 2.58, "B2GP-PLYP-D3(BJ)": 2.71, "CCSD(T)": 2.68}, {"member": "e⁻ + InMe3 → InMe2 + CH3⁻", "ωB97M-V": 2.68, "PBE0-D3(BJ)": 2.67, "r²SCAN-D4": 2.55, "B2GP-PLYP-D3(BJ)": 2.67, "CCSD(T)": 2.66}], "agreement": {"margin": 0.05, "all methods": {"on_each_member's_sign": {"agree": 3, "disagree": 0}, "on_each_pair's_order": {"agree": 0, "disagree": 0, "too_close_to_tell": 3}}, "PBE0-D3(BJ) against ωB97M-V": {"on_each_member's_sign": {"agree": 3, "disagree": 0}, "on_each_pair's_order": {"agree": 0, "disagree": 0, "too_close_to_tell": 3}, "mean_difference": -0.00333, "mean_absolute_difference_as_percent_of_the_mean_size": 0.1, "mean_absolute_difference_in_changes_between_members_as_percent_of_their_mean_size": null}, "r²SCAN-D4 against ωB97M-V": {"on_each_member's_sign": {"agree": 3, "disagree": 0}, "on_each_pair's_order": {"agree": 0, "disagree": 0, "too_close_to_tell": 3}, "mean_difference": -0.12, "mean_absolute_difference_as_percent_of_the_mean_size": 4.5, "mean_absolute_difference_in_changes_between_members_as_percent_of_their_mean_size": null}, "B2GP-PLYP-D3(BJ) against ωB97M-V": {"on_each_member's_sign": {"agree": 3, "disagree": 0}, "on_each_pair's_order": {"agree": 0, "disagree": 0, "too_close_to_tell": 3}, "mean_difference": 0.01, "mean_absolute_difference_as_percent_of_the_mean_size": 0.6, "mean_absolute_difference_in_changes_between_members_as_percent_of_their_mean_size": null}, "CCSD(T) against ωB97M-V": {"on_each_member's_sign": {"agree": 3, "disagree": 0}, "on_each_pair's_order": {"agree": 0, "disagree": 0, "too_close_to_tell": 3}, "mean_difference": -0.02, "mean_absolute_difference_as_percent_of_the_mean_size": 0.7, "mean_absolute_difference_in_changes_between_members_as_percent_of_their_mean_size": null}}}, {"quantity": "the threshold at 0 K of dissociative ionisation, in eV", "methods_and_checks": ["A threshold is the least energy that an electron has to bring for the parts at rest, with no barrier or resonance calculated, and a negative one means that the step gives out energy. Single points in PySCF, in a triple-zeta basis with diffuse functions (quadruple zeta for CCSD(T)), on ωB97X-D3(BJ) structures, with a shared spin–orbit shift and, unless the value is vertical, zero-point energy. A member may never have been made. Each ion has the lowest form that any start reached. Other isomers weren't searched for, and may lie lower. The check that follows covers only the members that are marked as within it. On 16 measured thresholds of dissociative ionisation (of halomethanes, three hydrides and three carbonyls), ωB97M-V is off by a mean of 0.25 eV (2.1%), which passes the limit of 3% that was set beforehand, as do its trends."], "members": [{"member": "e⁻ + InH2Me → InH2⁺ + CH3 + 2 e⁻", "ωB97M-V": 9.41, "PBE0-D3(BJ)": 9.34, "r²SCAN-D4": 9.26, "B2GP-PLYP-D3(BJ)": 9.33, "CCSD(T)": 9.41}, {"member": "e⁻ + InHMe2 → InHMe⁺ + CH3 + 2 e⁻", "ωB97M-V": 8.96, "PBE0-D3(BJ)": 8.85, "r²SCAN-D4": 8.76, "B2GP-PLYP-D3(BJ)": 8.85, "CCSD(T)": 8.97}, {"member": "e⁻ + InMe3 → InMe2⁺ + CH3 + 2 e⁻", "ωB97M-V": 8.55, "PBE0-D3(BJ)": 8.41, "r²SCAN-D4": 8.31, "B2GP-PLYP-D3(BJ)": 8.41, "CCSD(T)": 8.57}], "agreement": {"margin": 0.05, "all methods": {"on_each_member's_sign": {"agree": 3, "disagree": 0}, "on_each_pair's_order": {"agree": 3, "disagree": 0}}, "PBE0-D3(BJ) against ωB97M-V": {"on_each_member's_sign": {"agree": 3, "disagree": 0}, "on_each_pair's_order": {"agree": 3, "disagree": 0}, "mean_difference": -0.107, "mean_absolute_difference_as_percent_of_the_mean_size": 1.2, "mean_absolute_difference_in_changes_between_members_as_percent_of_their_mean_size": 8.1}, "r²SCAN-D4 against ωB97M-V": {"on_each_member's_sign": {"agree": 3, "disagree": 0}, "on_each_pair's_order": {"agree": 3, "disagree": 0}, "mean_difference": -0.197, "mean_absolute_difference_as_percent_of_the_mean_size": 2.2, "mean_absolute_difference_in_changes_between_members_as_percent_of_their_mean_size": 10.5}, "B2GP-PLYP-D3(BJ) against ωB97M-V": {"on_each_member's_sign": {"agree": 3, "disagree": 0}, "on_each_pair's_order": {"agree": 3, "disagree": 0}, "mean_difference": -0.11, "mean_absolute_difference_as_percent_of_the_mean_size": 1.2, "mean_absolute_difference_in_changes_between_members_as_percent_of_their_mean_size": 7.0}, "CCSD(T) against ωB97M-V": {"on_each_member's_sign": {"agree": 3, "disagree": 0}, "on_each_pair's_order": {"agree": 3, "disagree": 0}, "mean_difference": 0.01, "mean_absolute_difference_as_percent_of_the_mean_size": 0.1, "mean_absolute_difference_in_changes_between_members_as_percent_of_their_mean_size": 2.3}}}, {"quantity": "the threshold at 0 K of dissociative attachment, with the electron on what remains, in eV", "methods_and_checks": ["A threshold is the least energy that an electron has to bring for the parts at rest, with no barrier or resonance calculated, and a negative one means that the step gives out energy. Single points in PySCF, in a triple-zeta basis with diffuse functions (quadruple zeta for CCSD(T)), on ωB97X-D3(BJ) structures, with a shared spin–orbit shift and, unless the value is vertical, zero-point energy. A member may never have been made. Each ion has the lowest form that any start reached. Other isomers weren't searched for, and may lie lower. Thresholds of attachment aren't checked against measurements."], "members": [{"member": "e⁻ + InH2Me → InH2⁻ + CH3", "ωB97M-V": 1.4, "PBE0-D3(BJ)": 1.31, "r²SCAN-D4": 1.15, "B2GP-PLYP-D3(BJ)": 1.36, "CCSD(T)": 1.32}, {"member": "e⁻ + InHMe2 → InHMe⁻ + CH3", "ωB97M-V": 1.49, "PBE0-D3(BJ)": 1.42, "r²SCAN-D4": 1.24, "B2GP-PLYP-D3(BJ)": 1.42, "CCSD(T)": 1.4}, {"member": "e⁻ + InMe3 → InMe2⁻ + CH3", "ωB97M-V": 1.5, "PBE0-D3(BJ)": 1.44, "r²SCAN-D4": 1.25, "B2GP-PLYP-D3(BJ)": 1.39, "CCSD(T)": 1.39}], "agreement": {"margin": 0.05, "all methods": {"on_each_member's_sign": {"agree": 3, "disagree": 0}, "on_each_pair's_order": {"agree": 1, "disagree": 0, "too_close_to_tell": 2}}, "PBE0-D3(BJ) against ωB97M-V": {"on_each_member's_sign": {"agree": 3, "disagree": 0}, "on_each_pair's_order": {"agree": 2, "disagree": 0, "too_close_to_tell": 1}, "mean_difference": -0.0733, "mean_absolute_difference_as_percent_of_the_mean_size": 5.0, "mean_absolute_difference_in_changes_between_members_as_percent_of_their_mean_size": 30.0}, "r²SCAN-D4 against ωB97M-V": {"on_each_member's_sign": {"agree": 3, "disagree": 0}, "on_each_pair's_order": {"agree": 2, "disagree": 0, "too_close_to_tell": 1}, "mean_difference": -0.25, "mean_absolute_difference_as_percent_of_the_mean_size": 17.1, "mean_absolute_difference_in_changes_between_members_as_percent_of_their_mean_size": 0.0}, "B2GP-PLYP-D3(BJ) against ωB97M-V": {"on_each_member's_sign": {"agree": 3, "disagree": 0}, "on_each_pair's_order": {"agree": 1, "disagree": 0, "too_close_to_tell": 2}, "mean_difference": -0.0733, "mean_absolute_difference_as_percent_of_the_mean_size": 5.0, "mean_absolute_difference_in_changes_between_members_as_percent_of_their_mean_size": 70.0}, "CCSD(T) against ωB97M-V": {"on_each_member's_sign": {"agree": 3, "disagree": 0}, "on_each_pair's_order": {"agree": 2, "disagree": 0, "too_close_to_tell": 1}, "mean_difference": -0.0933, "mean_absolute_difference_as_percent_of_the_mean_size": 6.4, "mean_absolute_difference_in_changes_between_members_as_percent_of_their_mean_size": 30.0}}}]}